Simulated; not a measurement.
{"formula": "Cu2MgSiSe3S", "space_group": "Cm", "property": "electronic permittivity and Born charges", "method": {"name": "HSE06 perturbation theory, with the ions held, on the structure from r²SCAN", "program": "dft", "known_error": "In our tests of HSE06 on 19 crystals without moments, the electronic permittivity was typically 2% from the measured one, and at worst 35% too low."}, "notes": ["Those differ slightly, which adds to the error of any difference between the runs, and can by itself fail a check.", "The indices and the reflectance, at normal incidence, hold well below the gap and above the vibrations, and the polarisability is by Clausius and Mossotti's relation. A single permittivity is a mean over directions, and the single index and the reflectance follow from the mean electronic permittivity. The principal indices are listed lowest first, and the birefringence is their spread.", "Tensors have x along a and y in the plane of a and b, and a Born tensor is that of the atom at its site's listed position, with a row for each direction of the field. An element's sites are numbered in the structure's order.", "The structure's stability wasn't tested in HSE06.", "The remaining notes are on the crystal's structure and ground state.", "r²SCAN puts Cu's and Ag's filled d levels too high, so such a compound's gap is typically 0.6 to 1.1 eV too narrow, and can close."], "caution": "Some of these results are doubtful; see the notes after them.", "structure": {"cell": {"a": 7.922, "b": 7.937, "c": 6.629, "beta": 126.18}, "sites": [["Cu", "4b", 0, 0.2359, 0], ["Mg", "2a", 0.4812, 0, 0.4739], ["Si", "2a", 0.9988, 0, 0.4828], ["Se", "2a", 0.6395, 0, 0.2252], ["Se", "4b", 0.1235, 0.2298, 0.7423], ["S", "2a", 0.0955, 0, 0.2384]], "relaxed_in": "r²SCAN", "starting_structure": "a calculated one from the Open Quantum Materials Database"}, "values": {"electronic_permittivity": 6.19, "refractive_index": 2.49, "principal_refractive_indices": [2.443, 2.474, 2.546], "birefringence": 0.102, "reflectance_below_the_gap": 0.182, "electronic_polarisability_Å3_per_formula_unit": 25.5, "electronic_permittivity_tensor": [[5.98, 0, 0.07], [0, 6.12, 0], [0.07, 0, 6.47]], "born_charges_e": [{"site": "Cu", "mean": 0.82, "tensor": [[0.86, -0.05, 0.02], [0.03, 0.79, 0.07], [0.03, 0.11, 0.8]]}, {"site": "Mg", "mean": 2.16, "tensor": [[2.39, 0, -0.03], [0, 2.37, 0], [0, 0, 1.73]]}, {"site": "Si", "mean": 2.71, "tensor": [[2.51, 0, 0.02], [0, 2.51, 0], [-0.01, 0, 3.12]]}, {"site": "Se1", "mean": -1.58, "tensor": [[-2.05, 0, -0.17], [0, -1.18, 0], [-0.4, 0, -1.53]]}, {"site": "Se2", "mean": -1.57, "tensor": [[-1.11, -0.05, -0.05], [-0.01, -2.04, -0.16], [-0.06, -0.35, -1.57]]}, {"site": "S", "mean": -1.78, "tensor": [[-2.35, 0, 0.23], [0, -1.22, 0], [0.48, 0, -1.77]]}]}, "ground_state": {"method": "r²SCAN", "program": "dft", "energy_above_hull_meV_per_atom": 20, "magnetic_order": "none"}, "notes_on_the_results": {"notes": ["The field's k-mesh was a little too coarse. So HSE06's response is corrected by two thirds of the change that r²SCAN shows from that mesh to a converged one, since HSE06's electronic permittivity changed by about that share in our tests. Uncorrected, the mean electronic permittivity is 6.06.", "Where the gap without exact exchange is narrow or closed, as it is here, HSE06's electronic permittivity can be far off."]}, "run_times": {"this_property": ["HSE06 single point (8 atoms, 60 k-points): 28 s on 16 vCPUs (AMD EPYC).", "HSE06 DFPT permittivity and Born charges with their ground state (8 atoms, 60 k-points): 16 min on 16 vCPUs (AMD EPYC).", "r²SCAN DFPT permittivity and Born charges with their ground state (8 atoms, 60 k-points): 91 s on 16 vCPUs (AMD EPYC).", "r²SCAN DFPT permittivity and Born charges with their ground state (8 atoms, 128 k-points, further k-points of its own for the field's response): 37 s on 16 vCPUs (AMD EPYC).", "Together these used 4.8 vCPU-hours."]}}